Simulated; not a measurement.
{"formula": "Zn2(PO4)(OH)", "space_group": "Pnnm", "property": "electric field gradients and quadrupole couplings", "method": {"name": "r²SCAN", "program": "dft", "known_error": "In our tests on 74 crystals, 83 quadrupole couplings of various elements lay typically 10% from the measured ones, and within 25% four times in five, though small ones can be far off."}, "notes": ["The gradients are for atoms at rest. Vzz is the tensor's principal value of largest size. A coupling is the size of eQVzz/h, for the isotope's tabulated quadrupole moment Q (Stone, IAEA, INDC(NDS)-0833, 2021). A site's number counts its element's sites in the structure's order.", "Our tests had no ²H. Where water or a CH₃, NH₃ or NH₄ group turns, a measured coupling is an average, and can be far smaller.", "The remaining notes are on the crystal's structure and ground state.", "A measured crystal that otherwise matches it is reported with a distortion to a lower symmetry, which the calculated one lacks.", "A real form can lie above another if it is made at high pressure or temperature. DFT can also misrank two forms, as r²SCAN puts rutile above anatase, and hcp Co above bcc.", "The gap in r²SCAN is typically 20 to 30% too narrow, by our tests."], "caution": "The crystal's structure or ground state is in some doubt; see the notes after the results.", "values": {"sites": {"Zn1": {"Vzz_1e21_V_per_m2": 7.25, "asymmetry": 0.06, "Vzz_axis": "towards a neighbouring O", "isotope": "67Zn", "quadrupole_coupling_size_MHz": 21.4, "highest_NQR_line_MHz": 6.41}, "Zn2": {"Vzz_1e21_V_per_m2": -4.65, "asymmetry": 0.13, "Vzz_axis": "towards a neighbouring O", "isotope": "67Zn", "quadrupole_coupling_size_MHz": 13.7, "highest_NQR_line_MHz": 4.1}, "H": {"Vzz_1e21_V_per_m2": 4.25, "asymmetry": 0.02, "isotope": "2H", "quadrupole_coupling_size_MHz": 0.294, "highest_NQR_line_MHz": 0.222}, "P": {"Vzz_1e21_V_per_m2": 1.0, "asymmetry": 0.06}, "O1": {"Vzz_1e21_V_per_m2": 9.12, "asymmetry": 0.66, "isotope": "17O", "quadrupole_coupling_size_MHz": 5.64, "highest_NQR_line_MHz": 1.58}, "O2": {"Vzz_1e21_V_per_m2": 10.8, "asymmetry": 0.2, "isotope": "17O", "quadrupole_coupling_size_MHz": 6.68, "highest_NQR_line_MHz": 1.99}, "O3": {"Vzz_1e21_V_per_m2": 9.56, "asymmetry": 0.47, "isotope": "17O", "quadrupole_coupling_size_MHz": 5.92, "highest_NQR_line_MHz": 1.71}, "O4": {"Vzz_1e21_V_per_m2": 9.92, "asymmetry": 0.58, "isotope": "17O", "quadrupole_coupling_size_MHz": 6.14, "highest_NQR_line_MHz": 1.74}}}, "structure": {"cell": {"a": 8.059, "b": 8.303, "c": 5.962}, "sites": [["Zn", "4e", 0, 0, 0.2473], ["Zn", "4g", 0.1368, 0.3641, 0], ["H", "4g", 0.2259, 0.0812, 0], ["P", "4g", 0.2498, 0.7408, 0], ["O", "4g", 0.113, 0.6098, 0], ["O", "4g", 0.1149, 0.125, 0], ["O", "4g", 0.4178, 0.6491, 0], ["O", "8h", 0.232, 0.849, 0.2092]], "relaxed_in": "r²SCAN", "starting_structure": "a measured one from the Crystallography Open Database"}, "ground_state": {"method": "r²SCAN", "program": "dft", "energy_above_hull_meV_per_atom": 7, "magnetic_order": "none"}, "notes_on_the_results": {"notes": ["The remaining notes are on the crystal's structure and ground state.", "The crystal's relaxation began in space group P2_12_12 with 36 atoms in the primitive cell, and ended within 0.03 Å of the higher symmetry of space group Pnnm.", "The crystal lies 7 meV per atom above another structure of this formula, a measured one (COD 9009553) in space group P-1."]}, "run_times": {"this_property": ["r²SCAN single point with electric field gradients (36 atoms, 120 k-points): 21 s on 16 vCPUs (AMD EPYC)."]}}